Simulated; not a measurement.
{"formula": "C2H7N5O4", "space_group": "P2_1/c", "property": "electric field gradients and quadrupole couplings", "method": {"name": "r²SCAN+rVV10", "program": "dft", "known_error": "In our tests on 74 crystals, 83 quadrupole couplings of various elements lay typically 10% from the measured ones, and within 25% four times in five, though small ones can be far off."}, "notes": ["The gradients are for atoms at rest. Vzz is the tensor's principal value of largest size. A coupling is the size of eQVzz/h, for the isotope's tabulated quadrupole moment Q (Stone, IAEA, INDC(NDS)-0833, 2021). A site's number counts its element's sites in the structure's order.", "Our tests had no ²H, and no ¹⁴N in a molecule. Where water or a CH₃, NH₃ or NH₄ group turns, a measured coupling is an average, and can be far smaller.", "The remaining notes are on the crystal's structure and ground state.", "In a crystal of molecules, the gap in r²SCAN+rVV10 was typically 35 to 45% narrower than by G₀W₀ in our tests."], "caution": "Some of these results are doubtful; see the notes after them.", "structure": {"cell": {"a": 3.397, "b": 17.121, "c": 10.598, "beta": 91.15}, "sites": [["C", "4e", 0.0202, 0.196, 0.0187], ["C", "4e", 0.3423, 0.0028, 0.6501], ["H", "4e", 0.0667, 0.5842, 0.5374], ["H", "4e", 0.1522, 0.199, 0.6023], ["H", "4e", 0.1988, 0.7155, 0.0881], ["H", "4e", 0.1858, 0.0949, 0.1073], ["H", "4e", 0.2571, 0.6903, 0.6518], ["H", "4e", 0.1875, 0.0337, 0.5759], ["H", "4e", 0.2724, 0.2191, 0.1897], ["O", "4e", 0.2062, 0.6066, 0.0451], ["O", "4e", 0.3222, 0.5176, 0.6607], ["O", "4e", 0.4356, 0.1188, 0.7393], ["O", "4e", 0.4753, 0.1185, 0.2752], ["N", "4e", 0.0581, 0.1192, 0.0295], ["N", "4e", 0.1307, 0.7267, 0.587], ["N", "4e", 0.1353, 0.2426, 0.1135], ["N", "4e", 0.3632, 0.5766, 0.1428], ["N", "4e", 0.5074, 0.5463, 0.7524]], "relaxed_in": "r²SCAN+rVV10", "starting_structure": "a measured one from the Crystallography Open Database"}, "values": {"sites": {"C1": {"Vzz_1e21_V_per_m2": 2.8, "asymmetry": 0.11}, "C2": {"Vzz_1e21_V_per_m2": 3.45, "asymmetry": 0.6}, "H1": {"Vzz_1e21_V_per_m2": 3.26, "asymmetry": 0.21, "isotope": "2H", "quadrupole_coupling_size_MHz": 0.225, "highest_NQR_line_MHz": 0.181}, "H2": {"Vzz_1e21_V_per_m2": 3.62, "asymmetry": 0.17, "isotope": "2H", "quadrupole_coupling_size_MHz": 0.25, "highest_NQR_line_MHz": 0.198}, "H3": {"Vzz_1e21_V_per_m2": 3.22, "asymmetry": 0.19, "isotope": "2H", "quadrupole_coupling_size_MHz": 0.223, "highest_NQR_line_MHz": 0.178}, "H4": {"Vzz_1e21_V_per_m2": 3.32, "asymmetry": 0.18, "isotope": "2H", "quadrupole_coupling_size_MHz": 0.229, "highest_NQR_line_MHz": 0.182}, "H5": {"Vzz_1e21_V_per_m2": 3.26, "asymmetry": 0.21, "isotope": "2H", "quadrupole_coupling_size_MHz": 0.226, "highest_NQR_line_MHz": 0.181}, "H6": {"Vzz_1e21_V_per_m2": 2.78, "asymmetry": 0.17, "isotope": "2H", "quadrupole_coupling_size_MHz": 0.192, "highest_NQR_line_MHz": 0.152}, "H7": {"Vzz_1e21_V_per_m2": 3.59, "asymmetry": 0.19, "isotope": "2H", "quadrupole_coupling_size_MHz": 0.248, "highest_NQR_line_MHz": 0.198}, "O1": {"Vzz_1e21_V_per_m2": 21.5, "asymmetry": 0.74, "isotope": "17O", "quadrupole_coupling_size_MHz": 13.3, "highest_NQR_line_MHz": 3.68}, "O2": {"Vzz_1e21_V_per_m2": 21.0, "asymmetry": 0.89, "isotope": "17O", "quadrupole_coupling_size_MHz": 13.0, "highest_NQR_line_MHz": 3.49}, "O3": {"Vzz_1e21_V_per_m2": 21.3, "asymmetry": 0.82, "isotope": "17O", "quadrupole_coupling_size_MHz": 13.2, "highest_NQR_line_MHz": 3.59}, "O4": {"Vzz_1e21_V_per_m2": 21.1, "asymmetry": 0.89, "isotope": "17O", "quadrupole_coupling_size_MHz": 13.1, "highest_NQR_line_MHz": 3.52}, "N1": {"Vzz_1e21_V_per_m2": -7.81, "asymmetry": 0.4, "Vzz_axis": "at 88° to the line to its nearest atom, an H", "isotope": "14N", "quadrupole_coupling_size_MHz": 3.86, "highest_NQR_line_MHz": 3.28}, "N2": {"Vzz_1e21_V_per_m2": -7.94, "asymmetry": 0.39, "Vzz_axis": "at 83° to the line to its nearest atom, an H", "isotope": "14N", "quadrupole_coupling_size_MHz": 3.93, "highest_NQR_line_MHz": 3.33}, "N3": {"Vzz_1e21_V_per_m2": -8.81, "asymmetry": 0.27, "Vzz_axis": "at 85° to the line to its nearest atom, an H", "isotope": "14N", "quadrupole_coupling_size_MHz": 4.36, "highest_NQR_line_MHz": 3.57}, "N4": {"Vzz_1e21_V_per_m2": 2.11, "asymmetry": 0.57, "Vzz_axis": "at 30° to its shortest bond (to O)", "isotope": "14N", "quadrupole_coupling_size_MHz": 1.04, "highest_NQR_line_MHz": 0.931}, "N5": {"Vzz_1e21_V_per_m2": 2.08, "asymmetry": 0.65, "Vzz_axis": "at 29° to its shortest bond (to O)", "isotope": "14N", "quadrupole_coupling_size_MHz": 1.03, "highest_NQR_line_MHz": 0.938}}}, "ground_state": {"method": "r²SCAN+rVV10", "program": "dft", "energy_above_hull_meV_per_atom": 412, "magnetic_order": "none"}, "notes_on_the_results": {"notes": ["By Löwdin's projections, N1's p orbital along the axis of Vzz holds 1.67 electrons, and the two across it 1.29 each on average; N2's p orbital along the axis of Vzz holds 1.68 electrons, and the two across it 1.29 each on average; N3's p orbital along the axis of Vzz holds 1.70 electrons, and the two across it 1.28 each on average. These counts move charge from anions to cations, so they compare only between sites with like neighbours, and to about 0.03 electron. In our tests such counts followed large changes of a gradient, but not always those of about 10%.", "Where the asymmetry is near 1, Vzz's sign and axis say little."]}, "run_times": {"this_property": ["r²SCAN+rVV10 single point with electric field gradients (72 atoms, 72 k-points): 31 s on 16 vCPUs (Intel Xeon).", "r²SCAN+rVV10 single point (72 atoms, 72 k-points): 36 s on 16 vCPUs (Intel Xeon).", "Together these used 18 vCPU-minutes."]}}